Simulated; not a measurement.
{"formula": "Ba8RhIn2", "space_group": "C2/m", "property": "relaxed structure and formation energy", "method": {"name": "r²SCAN", "program": "dft", "known_error": "On alloys and other crystals with few anions or none in our tests, it missed measured formation enthalpies by 0.05 eV per atom and volumes by 1.5% on average. Its competing phases and elements may have used any of our builds. Put on one zero, their energies agreed within 0.13 meV per atom in nine of ten, but about one magnetic run in fifty ended in another state."}, "notes": ["The hull is built from a list of measured and predicted phases of these elements, in the same method. Most of those were relaxed by a learned potential and then loosely by DFT, which in a few left the potential's cell as it was.", "In our tests the cohesive energies of 22 transition metals missed by 0.4 eV per atom on average, and a compound carries its elements' errors in proportion.", "The states at the Fermi level are averaged over about 0.1 eV.", "A label such as Ba1 counts that element's sites, in the structure's order.", "The formation energy is relative to bcc Ba, fcc Rh and tetragonal In.", "Our list of phases has no other structure of this formula, so none was compared.", "r²SCAN can give a metal moments that are too large, or that the real one lacks, and can choose the wrong order."], "structure": {"cell": {"a": 20.569, "b": 6.159, "c": 7.965, "beta": 110.2}, "sites": [["Ba", "4i", 0.0951, 0, 0.3889], ["Ba", "4i", 0.1466, 0, 0.9364], ["Ba", "4i", 0.288, 0, 0.721], ["Ba", "4i", 0.4804, 0, 0.2127], ["Rh", "2a", 0, 0, 0], ["In", "4i", 0.321, 0, 0.3054]], "relaxed_in": "r²SCAN", "before_relaxation": {"source": "a calculated one from the Alexandria database", "space_group": "C2/m", "cell": {"a": 20.841, "b": 6.116, "c": 8.024, "beta": 108.33}, "sites": [["Ba", "4i", 0.093, 0, 0.4031], ["Ba", "4i", 0.1483, 0, 0.9456], ["Ba", "4i", 0.2888, 0, 0.7123], ["Ba", "4i", 0.4766, 0, 0.2056], ["Rh", "2a", 0, 0, 0], ["In", "4i", 0.3189, 0, 0.2941]]}}, "values": {"formation_energy_eV_per_atom": -0.278, "energy_above_hull_meV_per_atom": 57, "cohesive_energy_eV_per_atom": 2.69, "band_gap_eV": 0.0, "states_at_fermi_level_per_eV_per_atom": 0.69, "unenhanced_sommerfeld_coefficient_mJ_per_K2_per_mol_of_atoms": 1.63, "density_g_per_cm3": 5.02, "volume_Å3_per_atom": 43.04, "magnetic_order": "ferromagnetic", "kind_of_order_is_decided_in_this_method": true, "net_moment_μB_per_formula_unit": 2.26, "dimensions_of_bonding": 3, "is_polar": false, "nearest_neighbours_Å": {"Ba–Rh": 3.04, "Ba–In": 3.6}, "neighbours": {"Ba1": "1 Rh at 3.04 Å, 7 Ba at 3.84 to 4.18 Å and 2 In at 3.94 Å", "Ba2": "1 Rh at 3.23 Å, 3 In (1 at 3.77 and 2 at 3.81 Å) and 7 Ba at 3.85 to 4.12 Å", "Ba3": "4 In (1 at 3.60, 2 at 3.77 and 1 at 4.47 Å) and 10 Ba at 3.85 to 4.61 Å", "Ba4": "1 In at 3.60 Å, 2 Rh at 3.60 Å and 8 Ba at 3.74 to 4.61 Å [1 more In at 4.54 Å]", "Rh": "8 Ba (2 at 3.04, 2 at 3.23 and 4 at 3.60 Å) [distorted cube]", "In": "11 Ba (9 at 3.60 to 3.94 and 2 at 4.47 to 4.54 Å)"}, "lowest_mixture_of_other_formulas": [{"formula": "Ba28In11", "space_group": "Imm2", "share_of_atoms": 0.626, "formation_energy_eV_per_atom": -0.395, "structure_is_by_analogy": true}, {"formula": "Ba3Rh", "space_group": "C2/m", "share_of_atoms": 0.364, "formation_energy_eV_per_atom": -0.224, "structure_is_by_analogy": true}, {"formula": "BaIn", "space_group": "Cmcm", "share_of_atoms": 0.011, "formation_energy_eV_per_atom": -0.579, "structure_is_from": "the Materials Project"}], "energy_above_that_mixture_meV_per_atom": 57}, "notes_on_the_results": {"notes": ["DFT reaches this structure both by itself and after a learned potential has taken the relaxation's first steps. No distortion of lower symmetry was looked for, except any that an order of spins or orbitals brings, so the crystal may be unstable against one."]}, "run_times": {"relaxation_and_ground_state": ["The learned potential PET-MAD, first guess at the structure, which DFT may not use (11 atoms): 15 s on 4 vCPUs (AMD EPYC).", "r²SCAN single point, 3 runs (11 atoms): from 27 s (72 k-points, light settings) to 58 s (24 k-points, spin-polarised) on 4 vCPUs (Intel Xeon), summing to 2.3 min.", "r²SCAN single point, 7 runs (spin-polarised, light settings): from 13 s (11 atoms, 72 k-points) to 55 s (22 atoms, 36 k-points) on 16 vCPUs, summing to 3.4 min.", "r²SCAN relaxation, 6 runs: from 14 s (11 atoms, 200 k-points, 2 steps) to 4.4 min (22 atoms, 108 k-points, spin-polarised, 4 steps) on 16 vCPUs, summing to 7.1 min.", "r²SCAN single point with band energies (11 atoms, 200 k-points, bands at 157 k-points, spin-polarised): 53 s on 16 vCPUs (AMD EPYC).", "Together these used 3.2 vCPU-hours."]}}